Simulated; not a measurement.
{"formula": "LaMn2Al9", "space_group": "P6/mmm", "property": "relaxed structure and formation energy", "method": {"name": "r²SCAN", "program": "dft", "known_error": "On magnetic metals in our tests, it missed measured formation enthalpies by 0.08 eV per atom and volumes by 2% on average. Its competing phases and elements may have used any of our builds. Put on one zero, their energies agreed within 0.13 meV per atom in nine of ten, but about one magnetic run in fifty ended in another state."}, "notes": ["A learned potential took the relaxation's first steps, and DFT finished it. No distortion of lower symmetry was looked for, except any that an order of spins or orbitals brings, so the crystal may be unstable against one.", "The hull is built from a list of measured and predicted phases of these elements, in the same method. Most of those were relaxed by a learned potential and then loosely by DFT, which in a few left the potential's cell as it was.", "In our tests the cohesive energies of 22 transition metals missed by 0.4 eV per atom on average, and a compound carries its elements' errors in proportion.", "The states at the Fermi level are averaged over about 0.1 eV.", "A label such as Al1 counts that element's sites, in the structure's order.", "The formation energy is relative to double hcp La, antiferromagnetic δ-Mn (lower in r²SCAN than its usual form) and fcc Al.", "Our list of phases has no other structure of this formula, so none was compared.", "r²SCAN can give a metal moments that are too large, or that the real one lacks, and can choose the wrong order."], "structure": {"cell": {"a": 8.023, "c": 3.846}, "sites": [["La", "1a", 0, 0, 0], ["Mn", "2c", "1/3", "2/3", 0], ["Al", "3f", 0.5, 0, 0], ["Al", "6m", 0.2109, 0.4218, 0.5]], "relaxed_in": "r²SCAN", "before_relaxation": {"source": "a calculated one from the Alexandria database", "space_group": "P6/mmm", "cell": {"a": 8.074, "c": 3.802}, "sites": [["La", "1a", 0, 0, 0], ["Mn", "2c", "1/3", "2/3", 0], ["Al", "3f", 0.5, 0, 0], ["Al", "6m", 0.2088, 0.4176, 0.5]]}}, "values": {"formation_energy_eV_per_atom": -0.231, "energy_above_hull_meV_per_atom": 79, "cohesive_energy_eV_per_atom": 3.79, "band_gap_eV": 0.0, "states_at_fermi_level_per_eV_per_atom": 0.33, "unenhanced_sommerfeld_coefficient_mJ_per_K2_per_mol_of_atoms": 0.77, "density_g_per_cm3": 3.81, "volume_Å3_per_atom": 17.86, "magnetic_order": "antiferromagnetic", "kind_of_order_is_decided_in_this_method": true, "net_moment_μB_per_formula_unit": 0.0, "dimensions_of_bonding": 3, "is_polar": false, "nearest_neighbours_Å": {"Mn–Al": 2.32, "La–Al": 3.5}, "neighbours": {"La": "12 Al at 3.50 Å and 2 La at 3.85 Å", "Mn": "9 Al (3 at 2.32 and 6 at 2.57 Å) [tricapped trigonal prism]", "Al1": "2 Mn at 2.32 Å (180° apart) and 8 Al at 2.83 Å", "Al2": "2 Mn at 2.57 Å (97° apart), 8 Al (4 at 2.83, 2 at 2.93 and 2 at 2.95 Å) and 2 La at 3.50 Å"}, "shortest_distances_of_other_pairs_Å": {"Mn–Mn": 3.85}, "lowest_mixture_of_other_formulas": [{"formula": "LaMn2Al10", "space_group": "Cmcm", "share_of_atoms": 0.788, "formation_energy_eV_per_atom": -0.294, "structure_is_by_analogy": true}, {"formula": "Mn3Al5", "space_group": "I4/mmm", "share_of_atoms": 0.121, "formation_energy_eV_per_atom": -0.283, "structure_is_from": "Alexandria"}, {"formula": "LaAl3", "space_group": "P6_3/mmc", "share_of_atoms": 0.091, "formation_energy_eV_per_atom": -0.481, "structure_is_from": "the Materials Project"}], "energy_above_that_mixture_meV_per_atom": 79}, "run_times": {"relaxation_and_ground_state": ["The learned potential PET-OMat, first guess at the structure, which DFT may not use (12 atoms): 10 s on 4 vCPUs (AMD EPYC).", "r²SCAN single point, 11 runs (12 atoms): from 8 s (225 k-points, light settings) to 18 s (225 k-points, spin-polarised, light settings) on 4 vCPUs (AMD EPYC), summing to 2.6 min.", "r²SCAN single point, 12 runs (spin-polarised): from 7 s (24 atoms, 5×5×5 k-mesh, light settings) to 20 s (12 atoms, 468 k-points) on 16 vCPUs (AMD EPYC), summing to 2.4 min.", "r²SCAN relaxation, 3 runs (spin-polarised): from 13 s (12 atoms, 250 k-points, 7 steps) to 20 s (24 atoms, 5×5×5 k-mesh, 7 steps) on 16 vCPUs (AMD EPYC), summing to 51 s.", "r²SCAN single point with band energies (12 atoms, 468 k-points, bands at 108 k-points, spin-polarised): 14 s on 16 vCPUs (AMD EPYC).", "Together these used 66 vCPU-minutes."]}}